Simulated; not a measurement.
{"material": "Ge/Si on Si₀.₀₉₃₇₅Ge₀.₉₀₆₂₅(001)", "family": "junctions of silicon, germanium and tin", "design": {"substrate": "Si0.09375Ge0.90625", "face": "001", "first": "Ge", "second": "Si"}, "junction": "Ge/Si on Si₀.₀₉₃₇₅Ge₀.₉₀₆₂₅(001)", "substrate": "Si0.09375Ge0.90625", "face": "001", "method": "VASP. Each layer is strained to the substrate's lattice and relaxed in r²SCAN+rVV10. Its band edges are HSE06's, plus the shift that spin–orbit coupling gives the valence edge in r²SCAN. A superlattice of the two, relaxed in r²SCAN, lines them up. An alloy's conduction edge is the centre of its lowest unfolded valley.", "check_against_measurements": {"summary": "Against 19 measured junctions on (001), the barrier for holes missed by 0.10 eV on average, which passed narrowly. Most were measured by only one laboratory each, 17 have pure silicon as one side, and only three differ in tin, by up to 10%. The four barriers for electrons all join silicon to alloys with at most 35% germanium, so those in germanium-rich or tin alloys are unchecked, as are junctions of germanium with its tin alloys, the (110) face and the gaps.", "properties": {"barrier for holes": {"bar": "met", "least_change_taken_as_resolved": "0.2 eV"}, "barrier for electrons": {"bar": "missed, with only four measured junctions against the six needed, though those were 0.05 eV off on average", "least_change_taken_as_resolved": "0.2 eV"}}}, "limits": "The atoms are at rest and the interfaces abrupt. Each layer is taken as coherent and uniform, whether or not it could be grown so. This method's gaps are mostly too small, by up to about 0.3 eV in cubic III–V compounds, 0.5 in cubic II–VI ones and 0.9 in ZnO, so it can close a narrow gap that is really open.", "definition": "A barrier is the step in energy that a carrier meets in passing from the first layer into the second, as the mean of the superlattice's two interfaces. For electrons it is the second layer's conduction edge less the first's, and for holes the first layer's valence edge less the second's.", "barriers_eV": {"HSE06": {"electrons": -0.755, "holes": 0.475}, "HSE06 with spin–orbit coupling": {"electrons": -0.755, "holes": 0.57}}, "alignment_as_calculated": "of type III (a broken gap), with electrons in the second layer and holes in the first, whose edges overlap by 0.04 eV (within the method's error of touching)", "first_layer": {"material": "Ge", "cell": "four atoms", "unstrained_a_by_Vegards_law_A": 5.65, "mean_strain_in_plane_percent": -0.35, "strain_along_growth_axis_percent": 0.3, "mean_tensile_stress_in_plane_GPa": -0.6, "mean_bond_lengths_A": {"Ge–Ge": 2.443}, "band_gap_eV": {"HSE06": 0.808, "HSE06 with spin–orbit coupling": 0.712}, "HSE06_valleys_above_conduction_edge_eV": {"L": [0.0, 0.0, 0.0, 0.0], "Γ": [0.11], "Δ": [0.2, 0.2, 0.26], "X": [0.4, 0.4, 0.45]}, "r2SCAN_splitting_of_top_two_valence_bands_eV": 0.034, "structure_before_relaxing": {"cell_A": [[3.981, 0.0, 0.0], [0.0, 3.981, 0.0], [0.0, 0.0, 5.669]], "symbols": ["Ge", "Ge", "Ge", "Ge"], "positions_A": [[0.0, 0.0, 0.709], [1.991, 0.0, 2.126], [1.991, 1.991, 3.543], [0.0, 1.991, 4.96]]}, "structure_after_relaxing": {"cell_A": [[3.981, 0.0, 0.0], [0.0, 3.981, 0.0], [0.0, 0.0, 5.667]], "symbols": ["Ge", "Ge", "Ge", "Ge"], "positions_A": [[0.0, -0.0, 0.708], [1.991, 0.0, 2.125], [1.991, 1.991, 3.542], [-0.0, 1.991, 4.959]]}}, "second_layer": {"material": "Si", "cell": "four atoms", "unstrained_a_by_Vegards_law_A": 5.432, "mean_strain_in_plane_percent": 3.65, "strain_along_growth_axis_percent": -2.8, "mean_tensile_stress_in_plane_GPa": 6.1, "mean_bond_lengths_A": {"Si–Si": 2.388}, "band_gap_eV": {"HSE06": 0.528, "HSE06 with spin–orbit coupling": 0.527}, "HSE06_valleys_above_conduction_edge_eV": {"Δ": [0.59, 0.59, -0.0], "X": [0.72, 0.72, 0.21], "L": [1.11, 1.11, 1.11, 1.11], "Γ": [2.33]}, "r2SCAN_splitting_of_top_two_valence_bands_eV": 0.425, "structure_before_relaxing": {"cell_A": [[3.981, 0.0, 0.0], [0.0, 3.981, 0.0], [0.0, 0.0, 5.252]], "symbols": ["Si", "Si", "Si", "Si"], "positions_A": [[0.0, 0.0, 0.657], [1.991, 0.0, 1.97], [1.991, 1.991, 3.283], [0.0, 1.991, 4.596]]}, "structure_after_relaxing": {"cell_A": [[3.981, 0.0, 0.0], [0.0, 3.981, 0.0], [0.0, 0.0, 5.28]], "symbols": ["Si", "Si", "Si", "Si"], "positions_A": [[-0.0, 0.0, 0.66], [1.991, -0.0, 1.98], [1.991, 1.991, 3.3], [0.0, 1.991, 4.62]]}}, "superlattice_before_relaxing": {"cell_A": [[3.981, 0.0, 0.0], [0.0, 3.981, 0.0], [0.0, 0.0, 32.841]], "symbols": ["Ge", "Ge", "Ge", "Ge", "Ge", "Ge", "Ge", "Ge", "Ge", "Ge", "Ge", "Ge", "Si", "Si", "Si", "Si", "Si", "Si", "Si", "Si", "Si", "Si", "Si", "Si"], "positions_A": [[3.981, 3.981, 0.708], [1.991, 3.981, 2.125], [1.991, 1.991, 3.542], [3.981, 1.991, 4.959], [3.981, 3.981, 6.375], [1.991, 3.981, 7.792], [1.991, 1.991, 9.209], [3.981, 1.991, 10.626], [3.981, 3.981, 12.042], [1.991, 3.981, 13.459], [1.991, 1.991, 14.876], [3.981, 1.991, 16.293], [3.981, 3.981, 17.661], [1.991, 3.981, 18.981], [1.991, 1.991, 20.301], [3.981, 1.991, 21.621], [3.981, 3.981, 22.941], [1.991, 3.981, 24.261], [1.991, 1.991, 25.581], [3.981, 1.991, 26.901], [3.981, 3.981, 28.221], [1.991, 3.981, 29.541], [1.991, 1.991, 30.861], [3.981, 1.991, 32.181]]}, "superlattice_after_relaxing": {"cell_A": [[3.981, 0.0, 0.0], [0.0, 3.981, 0.0], [0.0, 0.0, 32.841]], "symbols": ["Ge", "Ge", "Ge", "Ge", "Ge", "Ge", "Ge", "Ge", "Ge", "Ge", "Ge", "Ge", "Si", "Si", "Si", "Si", "Si", "Si", "Si", "Si", "Si", "Si", "Si", "Si"], "positions_A": [[3.981, 3.981, 0.692], [1.991, 3.981, 2.116], [1.991, 1.991, 3.534], [3.981, 1.991, 4.953], [3.981, 3.981, 6.371], [1.991, 3.981, 7.79], [1.99, 1.991, 9.21], [3.981, 1.99, 10.63], [3.981, 3.981, 12.049], [1.99, 3.981, 13.468], [1.99, 1.99, 14.885], [3.981, 1.99, 16.309], [3.981, 3.981, 17.673], [1.99, 3.981, 18.985], [1.99, 1.99, 20.304], [3.981, 1.99, 21.623], [3.981, 3.981, 22.942], [1.99, 3.981, 24.261], [1.991, 1.991, 25.581], [3.981, 1.991, 26.9], [3.981, 3.981, 28.219], [1.991, 3.981, 29.538], [1.991, 1.991, 30.857], [3.981, 1.991, 32.169]]}, "run_times": ["r²SCAN+rVV10 relaxation of a strained layer in VASP, 2 runs (4 atoms): 81 to 181 s each on 16 vCPUs (AMD EPYC, Intel Xeon).", "r²SCAN and HSE06 levels of a strained layer in VASP, 2 runs (4 atoms): 37 to 300 s each on 16 vCPUs (AMD EPYC).", "r²SCAN levels of a strained layer, without and with spin–orbit coupling, in VASP, 2 runs (4 atoms): 40 to 86 s each on 16 vCPUs (AMD EPYC, Intel Xeon).", "r²SCAN relaxation of the superlattice in VASP (24 atoms): 248 s on 16 vCPUs (AMD EPYC)."]}